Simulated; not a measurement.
{"material": "CrB on ZnTe(110)", "family": "metallic compounds on III–V and II–VI semiconductors", "design": {"semiconductor": "ZnTe", "face": "(110)", "contact": "CrB"}, "name": "CrB on ZnTe(110)", "semiconductor": "ZnTe", "semiconductor_face": "(110)", "contact": "CrB", "contact_structure": "relaxed from COD 9008948", "contact_space_group": "Cmcm", "spin": "none, so any magnetic order is left out", "terminating_element": null, "segregated_element": null, "method": "Periodic cells of alternating semiconductor and contact, each with two interfaces and its own orientation of the contact, which takes the strain. The learned potential PET-MAD chose each cell's endings and arrangement. Our DFT code then relaxed all but the semiconductor's middle in r²SCAN (PAW, 480 eV). A barrier joins r²SCAN's Fermi level to the bulk's HSE06 band edges through the electrostatic potential in that middle, with spin–orbit coupling in the valence edge. It and the interface energy are means of the cell's two interfaces. The interface energy is against the bulk semiconductor and the strained contact, whose strain energy is the learned potential's, at the chemical potentials given, and against the pure element for any added atoms. A relaxation has settled once its forces are under 0.12 eV/Å and the next step promises under 0.03 eV, or once they are under 0.35 eV/Å and two steps have gained under 0.03 eV.", "check_against_measurements": {"summary": "This method failed its comparison with measurements on such contacts. Against 47 published barriers of cleanly laid contacts on III–V crystals, nearly all pure metals and two on an antimony-covered face, it was 0.30 eV off (root mean square), and 0.19 eV too low on average. The difference between two contacts on one crystal was 0.22 eV off, which is worse than the 0.17 eV of predicting none, though the difference between two semiconductors under one metal did beat that. These compounds, the ordered alloys and interface energies are unchecked. So these values are this method's, and aren't known to be a real contact's.", "properties": {}}, "notes": ["every interface is clean and at 0 K; the search lets the outer 3 to 4 Å of each crystal mix, which for a reactive metal can take up most or all of the contact, as that may be only 11 Å thick", "the search is short and can miss the lowest arrangement, and the barriers have no image lowering or band bending", "the k-mesh is shifted to leave out the zone's centre, so states at a band's very edge aren't sampled; a negative barrier means that the Fermi level lies in the band, and its size is rough", "VASP supplied the band edges' small steps from the k-mesh to the true extrema, and the spin–orbit shift", "the comparison with measurements above has no II–VI crystal; in a separate one, electron barriers on ZnS, ZnTe and CdTe were nearly 0.4 eV too low"], "caution": "Some of these results are doubtful; see the notes after them.", "electron_barrier_eV": 0.51, "hole_barrier_eV": 1.45, "hse06_band_gap_eV": 1.96, "interface_energy_J_per_m2": 2.34, "values_are": "means over the cells", "cells_without_a_result": 0, "barrier_standard_error_eV": 0.19, "barrier_standard_error_is": "from these cells' scatter", "chemical_potentials_against_the_elements_eV": {"Zn": -0.57, "Te": -0.57, "Cr": -0.54, "B": -0.54}, "cells": [{"contact_face": "(010)", "contact_strains_percent": [5.3, -0.6], "area_angstrom2": 52.9, "formula": "B48Cr48Te28Zn24", "electron_barrier_eV": 0.26, "hole_barrier_eV": 1.7, "interface_energy_J_per_m2": 2.14, "k_mesh": [4, 4, 1], "largest_force_eV_per_angstrom": 0.099, "relaxation_settled": true, "thickest_mixed_layer_angstrom": 0.0, "contact_atoms": 96, "contact_atoms_over_3.6_angstrom_from_the_semiconductors": 70, "structure_from_the_learned_potential": {"lattice_angstrom": [[0.0, 6.115, 0.0], [-8.647, 0.0, 0.0], [0.753, 1.494, 45.228]], "species": ["Cr", "Cr", "Cr", "Cr", "Cr", "Cr", "B", "B", "B", "B", "B", "B", "B", "B", "B", "B", "B", "B", "Cr", "Cr", "Cr", "Cr", "Cr", "Cr", "Zn", "Te", "Te", "Te", "Te", "Te", "Zn", "Zn", "Zn", "Te", "Zn", "Te", "Te", "Te", "Zn", "Zn", "Te", "Te", "Zn", "Zn", "Te", "Te", "Zn", "Zn", "Te", "Te", "Zn", "Zn", "Te", "Te", "Zn", "Zn", "Te", "Te", "Zn", "Zn", "Te", "Te", "Zn", "Zn", "Te", "Zn", "Te", "Zn", "Zn", "Zn", "Te", "Te", "Te", "Te", "Te", "Zn", "Cr", "Cr", "Cr", "Cr", "Cr", "Cr", "B", "B", "B", "B", "B", "B", "B", "B", "B", "B", "B", "B", "Cr", "Cr", "Cr", "Cr", "Cr", "Cr", "Cr", "Cr", "Cr", "Cr", "Cr", "Cr", "B", "B", "B", "B", "B", "B", "B", "B", "B", "B", "B", "B", "Cr", "Cr", "Cr", "Cr", "Cr", "Cr", "Cr", "Cr", "Cr", "Cr", "Cr", "Cr", "B", "B", "B", "B", "B", "B", "B", "B", "B", "B", "B", "B", "Cr", "Cr", "Cr", "Cr", "Cr", "Cr"], "cartesian_positions_angstrom": [[-4.011, 0.232, -19.036], [-4.01, 3.293, -19.036], [-1.121, 3.271, -19.001], [-1.121, 0.252, -19.0], [-6.905, 3.27, -18.998], [-6.904, 0.254, -18.998], [-2.579, 4.819, -18.434], [-5.445, 4.819, -18.43], [-2.551, 1.762, -18.417], [-5.467, 1.762, -18.418], [-8.339, 4.82, -18.405], [-8.346, 1.761, -18.307], [-4.011, 1.762, -17.504], [-1.145, 4.82, -17.476], [-6.882, 4.82, -17.476], [-4.012, 4.821, -17.402], [-6.898, 1.763, -17.359], [-1.13, 1.762, -17.31], [-2.593, 3.292, -16.859], [-2.592, 0.236, -16.86], [-5.429, 0.234, -16.848], [-5.427, 3.292, -16.85], [-8.335, 3.368, -16.736], [-8.335, 0.159, -16.735], [-7.028, 1.762, -15.097], [-3.968, 1.763, -15.046], [-1.408, 4.817, -14.994], [-6.642, 4.809, -14.947], [-6.554, 1.599, -12.122], [-2.125, 1.71, -11.974], [-4.303, 0.437, -11.442], [-0.05, 0.352, -11.373], [-6.502, 3.066, -9.81], [-4.346, 4.589, -9.751], [-2.179, 3.047, -9.713], [-0.012, 4.564, -9.672], [-6.485, 1.549, -7.625], [-2.177, 1.523, -7.565], [-4.342, 6.105, -7.54], [-8.641, 0.021, -7.513], [-4.324, 4.586, -5.405], [0.0, 4.586, -5.405], [-2.162, 3.057, -5.405], [-6.486, 3.057, -5.405], [-2.162, 1.529, -3.243], [-6.486, 1.529, -3.243], [0.0, 0.0, -3.243], [-4.324, 0.0, -3.243], [0.0, 4.586, -1.081], [-4.324, 4.586, -1.081], [-6.486, 3.057, -1.081], [-2.162, 3.057, -1.081], [-6.486, 1.529, 1.081], [-2.162, 1.529, 1.081], [-4.324, 0.0, 1.081], [0.0, 0.0, 1.081], [-4.324, 4.586, 3.243], [0.0, 4.586, 3.243], [-2.162, 3.057, 3.243], [-6.486, 3.057, 3.243], [-2.162, 1.529, 5.405], [-6.486, 1.529, 5.405], [0.0, 0.0, 5.405], [-4.324, 0.0, 5.405], [-0.008, 4.532, 7.531], [-6.479, 3.03, 7.561], [-4.314, 4.564, 7.58], [-2.164, 3.019, 7.61], [-8.628, 0.34, 9.217], [-4.358, 0.419, 9.265], [-6.54, 1.681, 9.809], [-2.123, 1.592, 9.96], [-2.071, 4.777, 12.801], [-7.3, 4.777, 12.849], [-4.735, 1.725, 12.904], [-1.679, 1.727, 12.955], [-0.376, 0.119, 14.59], [-0.378, 3.333, 14.592], [-3.286, 0.194, 14.707], [-3.283, 3.258, 14.708], [-6.117, 3.253, 14.717], [-6.117, 0.199, 14.718], [-7.582, 1.726, 15.168], [-1.816, 1.724, 15.217], [-4.701, 4.783, 15.258], [-7.567, 4.782, 15.338], [-1.83, 4.783, 15.338], [-4.701, 1.725, 15.366], [-0.367, 1.726, 16.164], [-0.374, 4.784, 16.266], [-3.245, 1.726, 16.276], [-6.162, 1.726, 16.277], [-3.268, 4.784, 16.29], [-6.133, 4.783, 16.294], [-1.806, 0.22, 16.858], [-1.805, 3.234, 16.86], [-7.59, 0.219, 16.861], [-7.59, 3.235, 16.861], [-4.7, 3.26, 16.897], [-4.7, 0.194, 16.898], [-0.374, 1.726, 18.501], [-0.375, 4.782, 18.519], [-3.253, 1.725, 18.524], [-3.259, 4.782, 18.528], [-6.147, 1.726, 18.525], [-6.141, 4.783, 18.529], [-1.816, 0.196, 19.1], [-1.816, 3.254, 19.1], [-4.7, 0.198, 19.115], [-4.7, 3.252, 19.115], [-7.583, 0.195, 19.102], [-7.583, 3.254, 19.102], [-0.377, 0.199, 20.128], [-0.377, 3.252, 20.129], [-3.256, 0.197, 20.135], [-3.256, 3.254, 20.135], [-6.144, 0.197, 20.136], [-6.144, 3.254, 20.137], [-1.814, 4.784, 20.721], [-1.814, 1.726, 20.719], [-4.7, 4.784, 20.724], [-4.7, 1.726, 20.724], [-7.585, 4.783, 20.723], [-7.585, 1.726, 20.721], [-0.374, 0.198, 22.366], [-0.373, 3.254, 22.368], [-3.258, 0.197, 22.366], [-3.259, 3.255, 22.365], [-6.144, 0.197, 22.368], [-6.145, 3.255, 22.37], [-1.816, 4.782, 22.95], [-1.816, 1.726, 22.95], [-4.704, 4.782, 22.952], [-4.704, 1.726, 22.952], [-7.583, 4.781, 22.959], [-7.583, 1.727, 22.958], [-0.377, 4.784, 23.984], [-0.377, 1.725, 23.984], [-3.26, 4.782, 23.972], [-3.26, 1.728, 23.971], [-6.144, 4.784, 23.987], [-6.144, 1.725, 23.987], [-1.812, 3.255, 24.565], [-1.818, 0.198, 24.561], [-4.706, 3.255, 24.566], [-4.7, 0.198, 24.562], [-7.585, 3.255, 24.589], [-7.584, 0.198, 24.571]]}, "structure_relaxed_in_r2scan": {"lattice_angstrom": [[0.0, 6.115, 0.0], [-8.647, 0.0, 0.0], [0.758, 1.492, 45.228]], "species": ["Cr", "Cr", "Cr", "Cr", "Cr", "Cr", "B", "B", "B", "B", "B", "B", "B", "B", "B", "B", "B", "B", "Cr", "Cr", "Cr", "Cr", "Cr", "Cr", "Zn", "Te", "Te", "Te", "Te", "Te", "Zn", "Zn", "Zn", "Te", "Zn", "Te", "Te", "Te", "Zn", "Zn", "Te", "Te", "Zn", "Zn", "Te", "Te", "Zn", "Zn", "Te", "Te", "Zn", "Zn", "Te", "Te", "Zn", "Zn", "Te", "Te", "Zn", "Zn", "Te", "Te", "Zn", "Zn", "Te", "Zn", "Te", "Zn", "Zn", "Zn", "Te", "Te", "Te", "Te", "Te", "Zn", "Cr", "Cr", "Cr", "Cr", "Cr", "Cr", "B", "B", "B", "B", "B", "B", "B", "B", "B", "B", "B", "B", "Cr", "Cr", "Cr", "Cr", "Cr", "Cr", "Cr", "Cr", "Cr", "Cr", "Cr", "Cr", "B", "B", "B", "B", "B", "B", "B", "B", "B", "B", "B", "B", "Cr", "Cr", "Cr", "Cr", "Cr", "Cr", "Cr", "Cr", "Cr", "Cr", "Cr", "Cr", "B", "B", "B", "B", "B", "B", "B", "B", "B", "B", "B", "B", "Cr", "Cr", "Cr", "Cr", "Cr", "Cr"], "cartesian_positions_angstrom": [[-4.017, 0.226, -19.043], [-4.017, 3.298, -19.044], [-1.126, 3.265, -19.017], [-1.126, 0.26, -19.018], [-6.909, 3.274, -19.024], [-6.909, 0.249, -19.024], [-2.584, 4.82, -18.417], [-5.449, 4.819, -18.412], [-2.555, 1.763, -18.402], [-5.472, 1.762, -18.411], [-8.344, 4.82, -18.405], [-8.348, 1.762, -18.322], [-4.015, 1.762, -17.487], [-1.15, 4.82, -17.458], [-6.89, 4.82, -17.468], [-4.017, 4.819, -17.4], [-6.903, 1.761, -17.381], [-1.128, 1.763, -17.327], [-2.587, 3.297, -16.832], [-2.586, 0.228, -16.832], [-5.454, 0.23, -16.835], [-5.453, 3.294, -16.835], [-8.332, 3.357, -16.748], [-8.332, 0.168, -16.747], [-7.137, 1.766, -15.134], [-3.98, 1.762, -15.054], [-1.401, 4.824, -14.977], [-6.64, 4.813, -14.956], [-6.528, 1.611, -12.1], [-2.111, 1.696, -11.989], [-4.295, 0.442, -11.444], [-0.025, 0.338, -11.398], [-6.489, 3.047, -9.848], [-4.327, 4.583, -9.741], [-2.165, 3.028, -9.75], [-0.001, 4.554, -9.666], [-6.48, 1.556, -7.608], [-2.173, 1.524, -7.558], [-4.342, 6.108, -7.562], [-8.635, 0.023, -7.539], [-4.324, 4.586, -5.405], [0.0, 4.586, -5.405], [-2.162, 3.057, -5.405], [-6.486, 3.057, -5.405], [-2.162, 1.529, -3.243], [-6.486, 1.529, -3.243], [0.0, 0.0, -3.243], [-4.324, 0.0, -3.243], [0.0, 4.586, -1.081], [-4.324, 4.586, -1.081], [-6.486, 3.057, -1.081], [-2.162, 3.057, -1.081], [-6.486, 1.529, 1.081], [-2.162, 1.529, 1.081], [-4.324, 0.0, 1.081], [0.0, 0.0, 1.081], [-4.324, 4.586, 3.243], [0.0, 4.586, 3.243], [-2.162, 3.057, 3.243], [-6.486, 3.057, 3.243], [-2.162, 1.529, 5.405], [-6.486, 1.529, 5.405], [0.0, 0.0, 5.405], [-4.324, 0.0, 5.405], [-0.015, 4.535, 7.519], [-6.489, 3.024, 7.596], [-4.322, 4.568, 7.569], [-2.172, 3.01, 7.65], [-8.643, 0.329, 9.241], [-4.362, 0.423, 9.274], [-6.546, 1.676, 9.825], [-2.139, 1.607, 9.931], [-2.076, 4.778, 12.814], [-7.315, 4.786, 12.833], [-4.73, 1.727, 12.91], [-1.576, 1.731, 12.992], [-0.385, 0.132, 14.604], [-0.383, 3.322, 14.604], [-3.261, 0.194, 14.692], [-3.262, 3.258, 14.694], [-6.13, 3.26, 14.689], [-6.129, 0.192, 14.689], [-7.589, 1.726, 15.183], [-1.813, 1.727, 15.238], [-4.699, 4.783, 15.258], [-7.567, 4.785, 15.316], [-1.827, 4.783, 15.327], [-4.701, 1.727, 15.344], [-0.368, 1.727, 16.18], [-0.372, 4.783, 16.263], [-3.245, 1.726, 16.268], [-6.162, 1.727, 16.259], [-3.268, 4.784, 16.271], [-6.132, 4.783, 16.274], [-1.807, 0.215, 16.881], [-1.808, 3.238, 16.881], [-7.591, 0.224, 16.875], [-7.591, 3.23, 16.875], [-4.7, 3.26, 16.901], [-4.7, 0.192, 16.9], [-0.376, 1.726, 18.489], [-0.378, 4.784, 18.497], [-3.256, 1.725, 18.506], [-3.252, 4.785, 18.511], [-6.146, 1.725, 18.505], [-6.143, 4.785, 18.508], [-1.816, 0.198, 19.113], [-1.816, 3.255, 19.113], [-4.7, 0.197, 19.12], [-4.7, 3.256, 19.119], [-7.583, 0.196, 19.111], [-7.583, 3.257, 19.111], [-0.376, 0.196, 20.135], [-0.375, 3.256, 20.135], [-3.257, 0.2, 20.141], [-3.257, 3.253, 20.14], [-6.143, 0.199, 20.139], [-6.144, 3.254, 20.138], [-1.816, 4.783, 20.715], [-1.813, 1.727, 20.713], [-4.699, 4.782, 20.716], [-4.701, 1.727, 20.716], [-7.583, 4.784, 20.715], [-7.587, 1.726, 20.712], [-0.376, 0.197, 22.371], [-0.373, 3.255, 22.374], [-3.26, 0.199, 22.371], [-3.258, 3.254, 22.371], [-6.144, 0.198, 22.371], [-6.147, 3.254, 22.373], [-1.816, 4.783, 22.948], [-1.815, 1.728, 22.949], [-4.702, 4.782, 22.946], [-4.702, 1.729, 22.947], [-7.583, 4.785, 22.952], [-7.584, 1.725, 22.952], [-0.376, 4.785, 23.975], [-0.376, 1.724, 23.976], [-3.259, 4.784, 23.966], [-3.259, 1.725, 23.968], [-6.143, 4.784, 23.973], [-6.143, 1.726, 23.974], [-1.813, 3.257, 24.581], [-1.816, 0.196, 24.577], [-4.704, 3.257, 24.58], [-4.707, 0.196, 24.575], [-7.583, 3.255, 24.597], [-7.581, 0.198, 24.588]]}}, {"contact_face": "(130)", "contact_strains_percent": [4.6, -0.6], "area_angstrom2": 52.9, "formula": "B42Cr42Te26Zn25", "electron_barrier_eV": 0.82, "hole_barrier_eV": 1.14, "interface_energy_J_per_m2": 2.25, "rough_electron_barriers_at_the_semiconductors_upper_and_lower_faces_from_the_field_in_its_middle_eV": [0.53, 1.11], "k_mesh": [4, 4, 1], "largest_force_eV_per_angstrom": 0.069, "relaxation_settled": true, "thickest_mixed_layer_angstrom": 0.0, "contact_atoms": 84, "contact_atoms_over_3.6_angstrom_from_the_semiconductors": 60, "structure_from_the_learned_potential": {"lattice_angstrom": [[0.0, 6.115, 0.0], [-8.647, 0.0, 0.0], [3.608, 1.504, 41.688]], "species": ["B", "B", "B", "Cr", "Cr", "Cr", "Cr", "Cr", "Cr", "B", "B", "B", "B", "B", "B", "Cr", "Cr", "Cr", "Cr", "Cr", "Cr", "B", "B", "B", "Zn", "Te", "Te", "Te", "Te", "Zn", "Zn", "Zn", "Te", "Te", "Zn", "Te", "Zn", "Zn", "Te", "Te", "Te", "Zn", "Zn", "Te", "Te", "Zn", "Zn", "Te", "Te", "Zn", "Zn", "Te", "Te", "Zn", "Zn", "Te", "Te", "Zn", "Zn", "Te", "Te", "Zn", "Zn", "Te", "Zn", "Zn", "Te", "Zn", "Zn", "Te", "Te", "Te", "Te", "Zn", "Zn", "B", "B", "B", "Cr", "Cr", "Cr", "Cr", "Cr", "Cr", "B", "B", "B", "B", "B", "B", "Cr", "Cr", "Cr", "Cr", "Cr", "Cr", "B", "B", "B", "B", "B", "B", "Cr", "Cr", "Cr", "Cr", "Cr", "Cr", "B", "B", "B", "B", "B", "B", "Cr", "Cr", "Cr", "Cr", "Cr", "Cr", "B", "B", "B", "B", "B", "B", "Cr", "Cr", "Cr", "Cr", "Cr", "Cr", "B", "B", "B"], "cartesian_positions_angstrom": [[-0.732, 0.043, -18.358], [-3.592, 0.042, -18.357], [-6.486, 0.038, -18.364], [-6.486, 3.874, -18.103], [-0.721, 3.878, -18.074], [-3.602, 3.877, -18.074], [-7.939, 1.593, -17.912], [-5.032, 1.593, -17.912], [-2.162, 1.607, -17.887], [-7.934, 5.46, -17.612], [-5.038, 5.46, -17.611], [-2.162, 5.45, -17.567], [-6.486, 2.239, -16.448], [-3.594, 2.276, -16.309], [-0.732, 2.276, -16.307], [-6.487, 0.025, -16.231], [-0.706, 0.091, -16.201], [-3.615, 0.091, -16.201], [-7.89, 3.792, -16.095], [-5.078, 3.791, -16.093], [-2.161, 3.821, -15.95], [-5.05, 1.609, -15.761], [-7.923, 1.611, -15.76], [-2.163, 1.609, -15.725], [-6.485, 2.535, -14.243], [-0.406, 4.763, -14.048], [-3.913, 4.761, -14.046], [-2.163, 1.748, -11.994], [-6.486, 1.451, -11.913], [-4.161, 0.138, -11.734], [-0.163, 0.138, -11.735], [-6.486, 3.079, -9.764], [-4.313, 4.582, -9.719], [-0.013, 4.582, -9.719], [-2.163, 3.012, -9.718], [-6.486, 1.545, -7.592], [-4.332, 6.117, -7.555], [-8.639, 6.117, -7.555], [-2.163, 1.515, -7.551], [-4.324, 4.586, -5.405], [0.0, 4.586, -5.405], [-2.162, 3.057, -5.405], [-6.486, 3.057, -5.405], [-2.162, 1.529, -3.243], [-6.486, 1.529, -3.243], [0.0, 0.0, -3.243], [-4.324, 0.0, -3.243], [0.0, 4.586, -1.081], [-4.324, 4.586, -1.081], [-6.486, 3.057, -1.081], [-2.162, 3.057, -1.081], [-6.486, 1.529, 1.081], [-2.162, 1.529, 1.081], [-4.324, 0.0, 1.081], [0.0, 0.0, 1.081], [-4.324, 4.586, 3.243], [0.0, 4.586, 3.243], [-2.162, 3.057, 3.243], [-6.486, 3.057, 3.243], [-2.162, 1.529, 5.405], [-6.486, 1.529, 5.405], [0.0, 0.0, 5.405], [-4.324, 0.0, 5.405], [-8.646, 4.549, 7.519], [-2.155, 3.076, 7.533], [-6.487, 3.075, 7.534], [-4.322, 4.579, 7.592], [-8.638, 6.078, 9.595], [-4.315, 0.123, 9.619], [-2.092, 1.542, 9.731], [-6.54, 1.541, 9.732], [-8.642, 4.686, 12.014], [-4.317, 5.365, 12.122], [-1.496, 1.662, 12.292], [-7.145, 1.67, 12.293], [-5.76, 2.407, 13.781], [-2.878, 2.408, 13.782], [-8.644, 2.369, 13.799], [-8.642, 0.224, 14.044], [-5.729, 0.242, 14.102], [-2.904, 0.242, 14.104], [-1.426, 3.969, 14.208], [-7.208, 3.968, 14.21], [-4.316, 3.957, 14.258], [-4.319, 1.779, 14.381], [-7.19, 1.735, 14.511], [-1.448, 1.736, 14.511], [-8.642, 4.688, 15.624], [-5.762, 4.682, 15.627], [-2.875, 4.682, 15.627], [-8.642, 2.442, 15.936], [-5.76, 2.448, 15.941], [-2.875, 2.448, 15.941], [-4.319, 0.15, 16.113], [-1.433, 0.137, 16.118], [-7.204, 0.137, 16.118], [-7.201, 3.996, 16.39], [-1.436, 3.995, 16.39], [-4.318, 3.993, 16.406], [-2.876, 0.845, 17.57], [-5.762, 0.846, 17.57], [-8.642, 0.846, 17.567], [-2.877, 4.715, 17.824], [-5.76, 4.715, 17.824], [-8.641, 4.706, 17.822], [-1.436, 2.406, 18.063], [-4.32, 2.403, 18.062], [-7.202, 2.407, 18.063], [-1.434, 0.146, 18.323], [-4.319, 0.148, 18.324], [-7.202, 0.146, 18.323], [-2.878, 3.118, 19.482], [-5.761, 3.118, 19.482], [-8.642, 3.117, 19.484], [-2.876, 0.864, 19.747], [-5.762, 0.863, 19.748], [-8.64, 0.863, 19.747], [-1.434, 4.67, 19.974], [-4.322, 4.672, 19.974], [-7.202, 4.671, 19.976], [-1.435, 2.416, 20.243], [-4.32, 2.416, 20.243], [-7.201, 2.416, 20.244], [-2.878, 5.389, 21.389], [-5.763, 5.39, 21.401], [-8.64, 5.39, 21.401], [-2.878, 3.13, 21.663], [-5.762, 3.133, 21.666], [-8.64, 3.133, 21.666], [-1.431, 0.821, 21.898], [-4.325, 0.821, 21.898], [-7.202, 0.822, 21.91], [-1.433, 4.69, 22.146], [-4.322, 4.69, 22.145], [-7.201, 4.694, 22.156]]}, "structure_relaxed_in_r2scan": {"lattice_angstrom": [[0.0, 6.115, 0.0], [-8.647, 0.0, 0.0], [3.607, 1.569, 41.684]], "species": ["B", "B", "B", "Cr", "Cr", "Cr", "Cr", "Cr", "Cr", "B", "B", "B", "B", "B", "B", "Cr", "Cr", "Cr", "Cr", "Cr", "Cr", "B", "B", "B", "Zn", "Te", "Te", "Te", "Te", "Zn", "Zn", "Zn", "Te", "Te", "Zn", "Te", "Zn", "Zn", "Te", "Te", "Te", "Zn", "Zn", "Te", "Te", "Zn", "Zn", "Te", "Te", "Zn", "Zn", "Te", "Te", "Zn", "Zn", "Te", "Te", "Zn", "Zn", "Te", "Te", "Zn", "Zn", "Te", "Zn", "Zn", "Te", "Zn", "Zn", "Te", "Te", "Te", "Te", "Zn", "Zn", "B", "B", "B", "Cr", "Cr", "Cr", "Cr", "Cr", "Cr", "B", "B", "B", "B", "B", "B", "Cr", "Cr", "Cr", "Cr", "Cr", "Cr", "B", "B", "B", "B", "B", "B", "Cr", "Cr", "Cr", "Cr", "Cr", "Cr", "B", "B", "B", "B", "B", "B", "Cr", "Cr", "Cr", "Cr", "Cr", "Cr", "B", "B", "B", "B", "B", "B", "Cr", "Cr", "Cr", "Cr", "Cr", "Cr", "B", "B", "B"], "cartesian_positions_angstrom": [[-0.733, 0.028, -18.343], [-3.59, 0.028, -18.343], [-6.485, 0.032, -18.368], [-6.486, 3.865, -18.1], [-0.714, 3.849, -18.074], [-3.609, 3.849, -18.075], [-7.937, 1.592, -17.888], [-5.034, 1.592, -17.887], [-2.162, 1.597, -17.862], [-7.93, 5.453, -17.595], [-5.041, 5.453, -17.596], [-2.162, 5.435, -17.536], [-6.485, 2.275, -16.397], [-3.587, 2.265, -16.264], [-0.737, 2.266, -16.264], [-6.486, 0.092, -16.244], [-0.692, 0.093, -16.206], [-3.632, 0.092, -16.206], [-7.926, 3.771, -16.106], [-5.045, 3.771, -16.106], [-2.162, 3.785, -15.931], [-5.052, 1.62, -15.732], [-7.919, 1.622, -15.733], [-2.162, 1.61, -15.672], [-6.484, 2.734, -14.205], [-0.428, 4.739, -14.063], [-3.895, 4.736, -14.063], [-2.162, 1.736, -12.014], [-6.486, 1.476, -11.938], [-4.168, 0.148, -11.737], [-0.156, 0.148, -11.736], [-6.486, 3.077, -9.783], [-4.311, 4.578, -9.719], [-0.013, 4.578, -9.719], [-2.162, 2.998, -9.751], [-6.486, 1.548, -7.589], [-4.332, 6.121, -7.571], [-8.639, 6.121, -7.571], [-2.162, 1.521, -7.551], [-4.324, 4.586, -5.405], [0.0, 4.586, -5.405], [-2.162, 3.057, -5.405], [-6.486, 3.057, -5.405], [-2.162, 1.529, -3.243], [-6.486, 1.529, -3.243], [0.0, 0.0, -3.243], [-4.324, 0.0, -3.243], [0.0, 4.586, -1.081], [-4.324, 4.586, -1.081], [-6.486, 3.057, -1.081], [-2.162, 3.057, -1.081], [-6.486, 1.529, 1.081], [-2.162, 1.529, 1.081], [-4.324, 0.0, 1.081], [0.0, 0.0, 1.081], [-4.324, 4.586, 3.243], [0.0, 4.586, 3.243], [-2.162, 3.057, 3.243], [-6.486, 3.057, 3.243], [-2.162, 1.529, 5.405], [-6.486, 1.529, 5.405], [0.0, 0.0, 5.405], [-4.324, 0.0, 5.405], [-8.646, 4.547, 7.516], [-2.154, 3.074, 7.545], [-6.489, 3.074, 7.545], [-4.322, 4.578, 7.588], [-8.644, 6.064, 9.621], [-4.32, 0.104, 9.643], [-2.102, 1.531, 9.716], [-6.538, 1.53, 9.717], [-8.643, 4.682, 12.069], [-4.319, 5.361, 12.153], [-1.57, 1.541, 12.275], [-7.07, 1.546, 12.275], [-5.756, 2.411, 13.78], [-2.882, 2.411, 13.78], [-8.643, 2.355, 13.788], [-8.644, 0.227, 14.067], [-5.706, 0.247, 14.123], [-2.931, 0.247, 14.124], [-1.416, 3.919, 14.245], [-7.223, 3.92, 14.244], [-4.319, 3.946, 14.28], [-4.319, 1.768, 14.354], [-7.19, 1.707, 14.47], [-1.449, 1.708, 14.471], [-8.643, 4.681, 15.637], [-5.764, 4.678, 15.622], [-2.874, 4.678, 15.624], [-8.643, 2.425, 15.934], [-5.757, 2.437, 15.931], [-2.881, 2.437, 15.931], [-4.32, 0.167, 16.116], [-1.427, 0.14, 16.13], [-7.211, 0.139, 16.128], [-7.199, 3.986, 16.41], [-1.44, 3.987, 16.41], [-4.319, 3.99, 16.418], [-2.875, 0.86, 17.577], [-5.764, 0.86, 17.575], [-8.642, 0.855, 17.582], [-2.881, 4.734, 17.824], [-5.759, 4.736, 17.823], [-8.641, 4.724, 17.819], [-1.434, 2.415, 18.066], [-4.32, 2.414, 18.066], [-7.204, 2.417, 18.066], [-1.436, 0.159, 18.339], [-4.32, 0.171, 18.34], [-7.202, 0.158, 18.337], [-2.879, 3.139, 19.478], [-5.761, 3.138, 19.479], [-8.642, 3.138, 19.482], [-2.875, 0.888, 19.76], [-5.765, 0.887, 19.758], [-8.641, 0.888, 19.756], [-1.431, 4.69, 19.979], [-4.322, 4.693, 19.977], [-7.205, 4.693, 19.982], [-1.436, 2.443, 20.255], [-4.32, 2.443, 20.253], [-7.201, 2.442, 20.257], [-2.877, 5.421, 21.388], [-5.764, 5.421, 21.399], [-8.641, 5.42, 21.4], [-2.88, 3.164, 21.672], [-5.76, 3.164, 21.674], [-8.642, 3.162, 21.676], [-1.43, 0.85, 21.91], [-4.327, 0.852, 21.912], [-7.201, 0.85, 21.926], [-1.436, 4.72, 22.148], [-4.321, 4.722, 22.148], [-7.202, 4.718, 22.159]]}}, {"contact_face": "(010)", "contact_strains_percent": [5.4, -0.7], "area_angstrom2": 52.9, "formula": "B48Cr48Te26Zn23", "electron_barrier_eV": 0.11, "hole_barrier_eV": 1.85, "interface_energy_J_per_m2": 2.24, "rough_electron_barriers_at_the_semiconductors_upper_and_lower_faces_from_the_field_in_its_middle_eV": [0.28, -0.06], "k_mesh": [4, 4, 1], "largest_force_eV_per_angstrom": 0.068, "relaxation_settled": true, "thickest_mixed_layer_angstrom": 0.0, "contact_atoms": 96, "contact_atoms_over_3.6_angstrom_from_the_semiconductors": 66, "structure_from_the_learned_potential": {"lattice_angstrom": [[0.0, 6.115, 0.0], [-8.647, 0.0, 0.0], [-4.085, -1.57, 42.946]], "species": ["Cr", "Cr", "Cr", "Cr", "Cr", "Cr", "B", "B", "B", "B", "B", "B", "B", "B", "B", "B", "B", "B", "Cr", "Cr", "Cr", "Cr", "Cr", "Cr", "Zn", "Zn", "Te", "Te", "Te", "Te", "Te", "Zn", "Zn", "Te", "Zn", "Zn", "Te", "Te", "Te", "Zn", "Zn", "Te", "Te", "Zn", "Zn", "Te", "Te", "Zn", "Zn", "Te", "Te", "Zn", "Zn", "Te", "Te", "Zn", "Zn", "Te", "Te", "Zn", "Zn", "Te", "Zn", "Te", "Zn", "Zn", "Zn", "Te", "Te", "Te", "Te", "Te", "Zn", "Cr", "Cr", "Cr", "Cr", "Cr", "Cr", "B", "B", "B", "B", "B", "B", "B", "B", "B", "B", "B", "B", "Cr", "Cr", "Cr", "Cr", "Cr", "Cr", "Cr", "Cr", "Cr", "Cr", "Cr", "Cr", "B", "B", "B", "B", "B", "B", "B", "B", "B", "B", "B", "B", "Cr", "Cr", "Cr", "Cr", "Cr", "Cr", "Cr", "Cr", "Cr", "Cr", "Cr", "Cr", "B", "B", "B", "B", "B", "B", "B", "B", "B", "B", "B", "B", "Cr", "Cr", "Cr", "Cr", "Cr", "Cr"], "cartesian_positions_angstrom": [[-0.712, 1.794, -16.726], [-3.601, 1.792, -16.725], [-3.615, 4.849, -16.725], [-0.698, 4.848, -16.724], [-6.48, 1.795, -16.713], [-6.48, 4.846, -16.663], [-2.157, 0.269, -16.11], [-2.158, 3.316, -16.108], [-7.912, 0.261, -16.058], [-5.051, 0.261, -16.057], [-5.048, 3.323, -16.055], [-7.913, 3.322, -16.055], [-2.156, 4.85, -15.194], [-7.939, 1.792, -15.153], [-5.021, 1.792, -15.153], [-2.157, 1.793, -15.095], [-7.913, 4.85, -15.082], [-5.05, 4.85, -15.081], [-0.737, 0.255, -14.504], [-3.575, 0.251, -14.506], [-3.576, 3.332, -14.5], [-0.736, 3.329, -14.5], [-6.48, 0.359, -14.391], [-6.479, 3.222, -14.386], [-7.819, 4.848, -12.816], [-5.146, 4.849, -12.816], [-2.153, 4.864, -12.687], [-8.202, 1.78, -12.607], [-4.749, 1.781, -12.608], [-8.547, 4.696, -9.859], [-4.417, 4.697, -9.861], [-2.159, 3.476, -9.362], [-6.482, 3.34, -9.191], [-2.16, 1.536, -7.622], [-0.015, 6.099, -7.558], [-4.302, 6.097, -7.559], [-6.483, 1.452, -7.504], [-4.324, 4.586, -5.405], [0.0, 4.586, -5.405], [-2.162, 3.057, -5.405], [-6.486, 3.057, -5.405], [-2.162, 1.529, -3.243], [-6.486, 1.529, -3.243], [0.0, 0.0, -3.243], [-4.324, 0.0, -3.243], [0.0, 4.586, -1.081], [-4.324, 4.586, -1.081], [-6.486, 3.057, -1.081], [-2.162, 3.057, -1.081], [-6.486, 1.529, 1.081], [-2.162, 1.529, 1.081], [-4.324, 0.0, 1.081], [0.0, 0.0, 1.081], [-4.324, 4.586, 3.243], [0.0, 4.586, 3.243], [-2.162, 3.057, 3.243], [-6.486, 3.057, 3.243], [-2.162, 1.529, 5.405], [-6.486, 1.529, 5.405], [0.0, 0.0, 5.405], [-4.324, 0.0, 5.405], [-0.022, 4.538, 7.535], [-6.492, 3.041, 7.552], [-4.321, 4.567, 7.578], [-2.173, 3.019, 7.612], [-0.003, 0.339, 9.233], [-4.365, 0.422, 9.26], [-6.552, 1.681, 9.791], [-2.143, 1.603, 9.971], [-2.158, 4.806, 12.806], [-7.411, 4.807, 12.841], [-4.83, 1.758, 12.9], [-1.776, 1.754, 12.986], [-0.472, 0.129, 14.585], [-0.475, 3.38, 14.586], [-3.382, 0.229, 14.692], [-3.38, 3.28, 14.694], [-6.216, 3.275, 14.699], [-6.217, 0.235, 14.7], [-7.708, 1.755, 15.196], [-1.894, 1.754, 15.244], [-4.801, 4.812, 15.274], [-7.662, 4.812, 15.338], [-1.934, 4.812, 15.34], [-4.8, 1.754, 15.374], [-7.696, 3.273, 16.234], [-1.906, 0.232, 16.237], [-7.692, 0.236, 16.235], [-1.906, 3.278, 16.239], [-4.8, 3.289, 16.294], [-4.802, 0.221, 16.296], [-0.474, 1.752, 16.849], [-0.474, 4.814, 16.899], [-3.342, 1.753, 16.906], [-6.262, 1.758, 16.908], [-3.358, 4.812, 16.913], [-6.245, 4.806, 16.913], [-4.801, 3.283, 18.52], [-1.915, 3.281, 18.507], [-7.684, 3.281, 18.504], [-4.801, 0.225, 18.52], [-1.915, 0.227, 18.507], [-7.684, 0.228, 18.505], [-3.359, 1.754, 19.131], [-0.479, 1.754, 19.112], [-6.246, 1.754, 19.132], [-3.358, 4.811, 19.133], [-0.478, 4.811, 19.126], [-6.247, 4.811, 19.133], [-3.357, 3.282, 20.142], [-0.478, 3.281, 20.136], [-6.247, 3.282, 20.141], [-3.357, 0.225, 20.142], [-0.478, 0.227, 20.136], [-6.246, 0.225, 20.141], [-1.916, 1.754, 20.755], [-7.687, 1.754, 20.754], [-4.801, 1.754, 20.758], [-1.916, 4.811, 20.756], [-7.686, 4.811, 20.755], [-4.801, 4.81, 20.758], [-3.355, 3.281, 22.377], [-0.48, 3.281, 22.375], [-6.242, 3.281, 22.373], [-3.356, 0.224, 22.375], [-0.479, 0.224, 22.374], [-6.242, 0.224, 22.372], [-1.919, 1.754, 22.993], [-7.688, 1.752, 22.987], [-4.799, 1.752, 22.988], [-1.919, 4.808, 22.994], [-7.688, 4.81, 22.987], [-4.799, 4.81, 22.988], [-1.919, 3.281, 24.018], [-7.687, 3.281, 23.996], [-4.8, 3.281, 23.997], [-1.919, 0.223, 24.003], [-7.688, 0.223, 23.996], [-4.799, 0.223, 23.996], [-0.479, 1.752, 24.624], [-6.242, 1.75, 24.61], [-3.358, 1.752, 24.624], [-0.479, 4.809, 24.624], [-6.242, 4.81, 24.61], [-3.358, 4.809, 24.624]]}, "structure_relaxed_in_r2scan": {"lattice_angstrom": [[0.0, 6.115, 0.0], [-8.647, 0.0, 0.0], [-4.083, -1.567, 42.929]], "species": ["Cr", "Cr", "Cr", "Cr", "Cr", "Cr", "B", "B", "B", "B", "B", "B", "B", "B", "B", "B", "B", "B", "Cr", "Cr", "Cr", "Cr", "Cr", "Cr", "Zn", "Zn", "Te", "Te", "Te", "Te", "Te", "Zn", "Zn", "Te", "Zn", "Zn", "Te", "Te", "Te", "Zn", "Zn", "Te", "Te", "Zn", "Zn", "Te", "Te", "Zn", "Zn", "Te", "Te", "Zn", "Zn", "Te", "Te", "Zn", "Zn", "Te", "Te", "Zn", "Zn", "Te", "Zn", "Te", "Zn", "Zn", "Zn", "Te", "Te", "Te", "Te", "Te", "Zn", "Cr", "Cr", "Cr", "Cr", "Cr", "Cr", "B", "B", "B", "B", "B", "B", "B", "B", "B", "B", "B", "B", "Cr", "Cr", "Cr", "Cr", "Cr", "Cr", "Cr", "Cr", "Cr", "Cr", "Cr", "Cr", "B", "B", "B", "B", "B", "B", "B", "B", "B", "B", "B", "B", "Cr", "Cr", "Cr", "Cr", "Cr", "Cr", "Cr", "Cr", "Cr", "Cr", "Cr", "Cr", "B", "B", "B", "B", "B", "B", "B", "B", "B", "B", "B", "B", "Cr", "Cr", "Cr", "Cr", "Cr", "Cr"], "cartesian_positions_angstrom": [[-0.719, 1.796, -16.714], [-3.597, 1.793, -16.714], [-3.614, 4.85, -16.72], [-0.702, 4.847, -16.72], [-6.482, 1.793, -16.724], [-6.482, 4.848, -16.668], [-2.157, 0.274, -16.072], [-2.159, 3.312, -16.069], [-7.921, 0.259, -16.043], [-5.044, 0.259, -16.043], [-5.043, 3.326, -16.042], [-7.92, 3.326, -16.042], [-2.159, 4.85, -15.177], [-7.936, 1.792, -15.143], [-5.028, 1.792, -15.143], [-2.158, 1.793, -15.077], [-7.917, 4.85, -15.076], [-5.046, 4.85, -15.076], [-0.728, 0.252, -14.472], [-3.588, 0.252, -14.473], [-3.591, 3.331, -14.47], [-0.726, 3.332, -14.47], [-6.481, 0.36, -14.39], [-6.481, 3.224, -14.391], [-7.788, 4.853, -12.83], [-5.177, 4.853, -12.828], [-2.158, 4.852, -12.696], [-8.208, 1.786, -12.607], [-4.752, 1.786, -12.605], [-8.559, 4.698, -9.855], [-4.406, 4.698, -9.856], [-2.159, 3.486, -9.377], [-6.482, 3.312, -9.248], [-2.16, 1.544, -7.609], [-0.016, 6.091, -7.603], [-4.303, 6.09, -7.603], [-6.483, 1.459, -7.494], [-4.324, 4.586, -5.405], [0.0, 4.586, -5.405], [-2.162, 3.057, -5.405], [-6.486, 3.057, -5.405], [-2.162, 1.529, -3.243], [-6.486, 1.529, -3.243], [0.0, 0.0, -3.243], [-4.324, 0.0, -3.243], [0.0, 4.586, -1.081], [-4.324, 4.586, -1.081], [-6.486, 3.057, -1.081], [-2.162, 3.057, -1.081], [-6.486, 1.529, 1.081], [-2.162, 1.529, 1.081], [-4.324, 0.0, 1.081], [0.0, 0.0, 1.081], [-4.324, 4.586, 3.243], [0.0, 4.586, 3.243], [-2.162, 3.057, 3.243], [-6.486, 3.057, 3.243], [-2.162, 1.529, 5.405], [-6.486, 1.529, 5.405], [0.0, 0.0, 5.405], [-4.324, 0.0, 5.405], [-0.034, 4.539, 7.52], [-6.506, 3.032, 7.592], [-4.335, 4.572, 7.567], [-2.187, 3.006, 7.658], [-0.025, 0.325, 9.258], [-4.383, 0.428, 9.272], [-6.572, 1.676, 9.812], [-2.166, 1.612, 9.939], [-2.174, 4.805, 12.824], [-7.408, 4.821, 12.821], [-4.825, 1.756, 12.919], [-1.656, 1.757, 13.017], [-0.468, 0.128, 14.598], [-0.466, 3.382, 14.598], [-3.369, 0.235, 14.689], [-3.37, 3.274, 14.69], [-6.227, 3.286, 14.68], [-6.227, 0.225, 14.682], [-7.694, 1.755, 15.217], [-1.897, 1.755, 15.262], [-4.803, 4.812, 15.285], [-7.658, 4.812, 15.343], [-1.925, 4.812, 15.346], [-4.804, 1.755, 15.372], [-7.683, 3.272, 16.229], [-1.906, 0.233, 16.236], [-7.682, 0.238, 16.23], [-1.906, 3.276, 16.236], [-4.802, 3.292, 16.271], [-4.802, 0.217, 16.272], [-0.47, 1.754, 16.859], [-0.474, 4.813, 16.916], [-3.34, 1.754, 16.918], [-6.26, 1.757, 16.913], [-3.356, 4.812, 16.916], [-6.236, 4.81, 16.921], [-4.797, 3.275, 18.501], [-1.916, 3.29, 18.492], [-7.683, 3.288, 18.492], [-4.798, 0.233, 18.5], [-1.915, 0.217, 18.491], [-7.682, 0.221, 18.491], [-3.352, 1.754, 19.147], [-0.475, 1.754, 19.125], [-6.243, 1.754, 19.145], [-3.357, 4.812, 19.146], [-0.474, 4.812, 19.148], [-6.24, 4.811, 19.146], [-3.353, 3.282, 20.137], [-0.476, 3.28, 20.13], [-6.242, 3.282, 20.134], [-3.356, 0.226, 20.135], [-0.473, 0.228, 20.128], [-6.242, 0.226, 20.134], [-1.911, 1.75, 20.754], [-7.687, 1.756, 20.752], [-4.798, 1.755, 20.758], [-1.915, 4.815, 20.759], [-7.683, 4.81, 20.756], [-4.799, 4.81, 20.757], [-3.352, 3.28, 22.375], [-0.48, 3.286, 22.373], [-6.24, 3.281, 22.37], [-3.357, 0.227, 22.369], [-0.476, 0.221, 22.367], [-6.24, 0.226, 22.37], [-1.915, 1.755, 22.996], [-7.684, 1.754, 22.99], [-4.797, 1.754, 22.993], [-1.918, 4.809, 22.998], [-7.682, 4.811, 22.992], [-4.797, 4.811, 22.992], [-1.916, 3.282, 24.001], [-7.685, 3.283, 23.98], [-4.796, 3.282, 23.981], [-1.916, 0.224, 23.976], [-7.681, 0.224, 23.982], [-4.799, 0.225, 23.983], [-0.476, 1.745, 24.631], [-6.242, 1.761, 24.625], [-3.356, 1.745, 24.632], [-0.476, 4.82, 24.632], [-6.24, 4.804, 24.624], [-3.358, 4.819, 24.631]]}}, {"contact_face": "(110)", "contact_strains_percent": [-0.6, -2.0], "area_angstrom2": 105.8, "formula": "B72Cr85Te50Zn48", "electron_barrier_eV": 0.87, "hole_barrier_eV": 1.09, "interface_energy_J_per_m2": 2.75, "rough_electron_barriers_at_the_semiconductors_upper_and_lower_faces_from_the_field_in_its_middle_eV": [1.02, 0.71], "k_mesh": [4, 2, 1], "largest_force_eV_per_angstrom": 0.094, "relaxation_settled": true, "thickest_mixed_layer_angstrom": 0.0, "contact_atoms": 157, "contact_atoms_over_3.6_angstrom_from_the_semiconductors": 100, "structure_from_the_learned_potential": {"lattice_angstrom": [[8.647, 0.0, 0.0], [0.0, 12.229, 0.0], [-2.552, -3.177, 39.556]], "species": ["Cr", "Cr", "Cr", "Cr", "Cr", "Cr", "Cr", "Cr", "Cr", "B", "B", "B", "B", "B", "B", "B", "B", "B", "B", "B", "B", "B", "B", "B", "B", "B", "B", "Cr", "Cr", "Cr", "Cr", "Cr", "Cr", "Cr", "Cr", "Cr", "Cr", "Cr", "Cr", "Cr", "Cr", "Cr", "Cr", "Zn", "Zn", "Te", "Zn", "Te", "Zn", "Te", "Te", "Te", "Zn", "Te", "Te", "Te", "Zn", "Zn", "Te", "Zn", "Zn", "Te", "Te", "Te", "Zn", "Zn", "Zn", "Zn", "Te", "Te", "Te", "Te", "Te", "Zn", "Zn", "Zn", "Zn", "Te", "Te", "Te", "Te", "Zn", "Zn", "Zn", "Zn", "Te", "Te", "Te", "Te", "Zn", "Zn", "Zn", "Zn", "Te", "Te", "Te", "Te", "Zn", "Zn", "Zn", "Zn", "Te", "Te", "Te", "Te", "Zn", "Zn", "Zn", "Zn", "Te", "Te", "Te", "Te", "Zn", "Zn", "Zn", "Zn", "Zn", "Te", "Te", "Zn", "Te", "Te", "Zn", "Zn", "Zn", "Zn", "Te", "Zn", "Zn", "Te", "Te", "Te", "Te", "Te", "Te", "Zn", "Te", "Te", "Zn", "Zn", "Cr", "Cr", "Cr", "Cr", "Cr", "Cr", "Cr", "Cr", "Cr", "Cr", "Cr", "Cr", "Cr", "Cr", "Cr", "B", "B", "B", "B", "B", "B", "B", "B", "B", "B", "B", "B", "B", "B", "B", "B", "B", "B", "Cr", "Cr", "Cr", "Cr", "Cr", "Cr", "Cr", "Cr", "Cr", "Cr", "Cr", "Cr", "Cr", "Cr", "Cr", "Cr", "Cr", "Cr", "B", "B", "B", "B", "B", "B", "B", "B", "B", "B", "B", "B", "B", "B", "B", "B", "B", "B", "Cr", "Cr", "Cr", "Cr", "Cr", "Cr", "Cr", "Cr", "Cr", "Cr", "Cr", "Cr", "Cr", "Cr", "Cr", "Cr", "Cr", "Cr", "B", "B", "B", "B", "B", "B", "B", "B", "B", "B", "B", "B", "B", "B", "B", "B", "B", "B", "Cr", "Cr", "Cr", "Cr", "Cr", "Cr", "Cr", "Cr", "Cr"], "cartesian_positions_angstrom": [[6.51, 3.404, -16.569], [2.655, 2.039, -16.568], [3.63, 11.572, -16.568], [5.55, 6.143, -16.561], [8.431, 10.217, -16.556], [1.688, 4.775, -16.554], [4.594, 8.849, -16.554], [0.742, 7.488, -16.546], [7.474, 0.706, -16.54], [3.609, 5.452, -15.811], [4.565, 2.703, -15.794], [1.714, 10.906, -15.772], [2.666, 8.164, -15.768], [5.534, 12.247, -15.76], [6.51, 9.53, -15.75], [0.748, 1.385, -15.725], [7.466, 6.819, -15.718], [8.408, 4.087, -15.702], [3.205, 3.742, -15.468], [1.304, 9.226, -15.444], [7.054, 5.148, -15.427], [5.134, 10.582, -15.424], [2.242, 6.486, -15.417], [0.345, 11.94, -15.4], [6.09, 7.869, -15.393], [8.018, 2.42, -15.372], [4.149, 1.047, -15.332], [5.105, 4.472, -14.733], [3.188, 9.894, -14.691], [6.073, 1.739, -14.674], [7.066, 11.234, -14.664], [4.163, 7.15, -14.63], [1.272, 3.129, -14.629], [8.05, 8.538, -14.616], [2.194, 0.344, -14.611], [0.291, 5.791, -14.555], [2.663, 5.053, -13.984], [0.724, 10.522, -13.958], [1.641, 7.812, -13.953], [6.385, 6.428, -13.924], [7.213, 3.717, -13.919], [5.517, 9.216, -13.899], [8.36, 1.009, -13.862], [4.621, 11.823, -13.582], [3.815, 2.611, -13.563], [3.413, 8.803, -12.344], [4.827, 5.041, -12.326], [1.722, 1.68, -12.267], [7.559, 11.355, -12.191], [7.125, 8.188, -12.086], [6.606, 1.929, -12.047], [1.516, 6.092, -12.031], [7.568, 5.315, -11.942], [4.543, 11.054, -9.809], [0.131, 10.835, -9.815], [4.197, 4.495, -9.781], [1.975, 3.019, -9.753], [2.455, 9.512, -9.65], [8.393, 4.452, -9.531], [6.567, 9.41, -9.53], [6.272, 2.972, -9.438], [2.176, 7.703, -7.697], [6.47, 7.648, -7.61], [2.161, 1.536, -7.588], [4.293, 6.115, -7.574], [0.04, 12.228, -7.54], [4.297, 12.21, -7.508], [0.003, 6.171, -7.517], [6.478, 1.416, -7.438], [0.0, 10.701, -5.405], [0.0, 4.586, -5.405], [4.324, 10.701, -5.405], [4.324, 4.586, -5.405], [2.162, 3.057, -5.405], [2.162, 9.172, -5.405], [6.486, 3.057, -5.405], [6.486, 9.172, -5.405], [2.162, 1.529, -3.243], [2.162, 7.643, -3.243], [6.486, 1.529, -3.243], [6.486, 7.643, -3.243], [4.324, 6.115, -3.243], [4.324, 0.0, -3.243], [0.0, 6.115, -3.243], [0.0, 0.0, -3.243], [4.324, 4.586, -1.081], [4.324, 10.701, -1.081], [0.0, 4.586, -1.081], [0.0, 10.701, -1.081], [6.486, 9.172, -1.081], [6.486, 3.057, -1.081], [2.162, 9.172, -1.081], [2.162, 3.057, -1.081], [6.486, 7.643, 1.081], [6.486, 1.529, 1.081], [2.162, 7.643, 1.081], [2.162, 1.529, 1.081], [0.0, 0.0, 1.081], [0.0, 6.115, 1.081], [4.324, 0.0, 1.081], [4.324, 6.115, 1.081], [0.0, 10.701, 3.243], [0.0, 4.586, 3.243], [4.324, 10.701, 3.243], [4.324, 4.586, 3.243], [2.162, 3.057, 3.243], [2.162, 9.172, 3.243], [6.486, 3.057, 3.243], [6.486, 9.172, 3.243], [2.162, 1.529, 5.405], [2.162, 7.643, 5.405], [6.486, 1.529, 5.405], [6.486, 7.643, 5.405], [4.324, 6.115, 5.405], [4.324, 0.0, 5.405], [0.0, 6.115, 5.405], [0.0, 0.0, 5.405], [2.113, 9.282, 7.432], [4.349, 4.511, 7.525], [-0.002, 4.513, 7.533], [6.504, 9.211, 7.57], [4.333, 10.716, 7.6], [8.622, 10.777, 7.628], [2.171, 2.985, 7.63], [6.523, 2.96, 7.635], [4.166, 6.378, 9.287], [4.428, 0.401, 9.388], [1.99, 7.729, 9.493], [8.56, 6.169, 9.512], [0.094, 0.272, 9.641], [6.405, 7.644, 9.864], [2.257, 1.689, 9.926], [6.575, 1.717, 9.949], [0.427, 11.152, 12.235], [8.616, 4.914, 12.236], [3.81, 4.516, 12.468], [6.917, 7.821, 12.49], [2.663, 7.782, 12.661], [5.288, 11.435, 12.678], [6.469, 2.574, 13.689], [2.618, 1.292, 13.743], [0.648, 6.768, 14.037], [1.68, 3.99, 14.042], [7.488, 12.196, 14.069], [8.49, 9.449, 14.114], [5.666, 5.408, 14.112], [4.731, 8.15, 14.139], [3.08, 6.027, 14.736], [7.826, 4.7, 14.799], [5.975, 10.047, 14.82], [4.02, 3.295, 14.812], [1.103, 11.489, 14.832], [4.993, 0.624, 14.836], [0.168, 1.918, 14.852], [6.888, 7.394, 14.88], [2.049, 8.763, 14.923], [3.042, 12.155, 15.5], [1.127, 5.346, 15.519], [3.992, 9.466, 15.533], [5.928, 3.955, 15.555], [2.077, 2.615, 15.555], [6.854, 1.285, 15.567], [7.835, 10.786, 15.575], [4.951, 6.693, 15.579], [0.147, 8.05, 15.619], [2.663, 10.514, 15.852], [0.687, 3.667, 15.886], [4.561, 5.023, 15.904], [3.608, 7.763, 15.919], [6.459, 11.826, 15.926], [1.675, 0.96, 15.926], [8.401, 6.374, 15.93], [5.495, 2.308, 15.937], [7.452, 9.112, 15.958], [2.618, 4.343, 16.696], [4.538, 11.159, 16.709], [1.666, 7.061, 16.707], [8.377, 0.281, 16.724], [7.429, 2.989, 16.726], [0.705, 9.804, 16.739], [3.574, 1.635, 16.739], [6.462, 5.7, 16.74], [5.504, 8.427, 16.752], [7.855, 7.721, 17.538], [4.009, 6.365, 17.512], [0.169, 5.006, 17.502], [6.884, 10.448, 17.522], [3.05, 9.099, 17.52], [5.926, 0.933, 17.528], [2.089, 11.807, 17.51], [4.965, 3.656, 17.521], [1.124, 2.3, 17.526], [5.906, 7.039, 18.323], [2.066, 5.677, 18.3], [6.865, 4.322, 18.316], [4.942, 9.762, 18.312], [1.105, 8.398, 18.313], [3.98, 0.247, 18.311], [0.137, 11.124, 18.318], [3.02, 2.969, 18.31], [7.823, 1.604, 18.317], [5.493, 5.365, 18.673], [1.652, 4.01, 18.658], [6.449, 2.648, 18.669], [4.529, 8.085, 18.672], [0.697, 6.721, 18.663], [3.57, 10.803, 18.663], [8.378, 9.445, 18.674], [2.604, 1.291, 18.671], [7.413, 12.162, 18.672], [3.547, 4.678, 19.468], [8.349, 3.319, 19.466], [4.503, 1.961, 19.472], [2.587, 7.394, 19.459], [7.392, 6.035, 19.47], [1.626, 10.116, 19.464], [6.428, 8.758, 19.476], [0.662, 0.604, 19.468], [5.465, 11.475, 19.469], [0.147, 8.059, 20.253], [4.947, 6.703, 20.252], [1.106, 5.342, 20.246], [7.828, 10.78, 20.258], [3.988, 9.423, 20.253], [6.864, 1.267, 20.256], [3.026, 12.135, 20.248], [5.906, 3.983, 20.254], [2.064, 2.628, 20.25], [6.843, 7.375, 21.052], [3.004, 6.013, 21.051], [7.798, 4.654, 21.052], [5.882, 10.095, 21.06], [2.046, 8.729, 21.043], [4.922, 0.579, 21.056], [1.077, 11.447, 21.046], [3.963, 3.298, 21.055], [0.11, 1.938, 21.049], [6.431, 5.698, 21.409], [2.591, 4.342, 21.406], [7.388, 2.982, 21.409], [5.47, 8.42, 21.41], [1.634, 7.054, 21.402], [4.509, 11.132, 21.409], [0.672, 9.772, 21.4], [3.548, 1.623, 21.406], [8.349, 0.265, 21.408], [4.493, 5.013, 22.217], [0.64, 3.657, 22.188], [5.448, 2.295, 22.216], [3.53, 7.726, 22.195], [8.333, 6.37, 22.188], [2.561, 10.44, 22.202], [7.367, 9.095, 22.207], [1.603, 0.93, 22.176], [6.402, 11.808, 22.219]]}, "structure_relaxed_in_r2scan": {"lattice_angstrom": [[8.647, 0.0, 0.0], [0.0, 12.229, 0.0], [-2.546, -3.159, 39.56]], "species": ["Cr", "Cr", "Cr", "Cr", "Cr", "Cr", "Cr", "Cr", "Cr", "B", "B", "B", "B", "B", "B", "B", "B", "B", "B", "B", "B", "B", "B", "B", "B", "B", "B", "Cr", "Cr", "Cr", "Cr", "Cr", "Cr", "Cr", "Cr", "Cr", "Cr", "Cr", "Cr", "Cr", "Cr", "Cr", "Cr", "Zn", "Zn", "Te", "Zn", "Te", "Zn", "Te", "Te", "Te", "Zn", "Te", "Te", "Te", "Zn", "Zn", "Te", "Zn", "Zn", "Te", "Te", "Te", "Zn", "Zn", "Zn", "Zn", "Te", "Te", "Te", "Te", "Te", "Zn", "Zn", "Zn", "Zn", "Te", "Te", "Te", "Te", "Zn", "Zn", "Zn", "Zn", "Te", "Te", "Te", "Te", "Zn", "Zn", "Zn", "Zn", "Te", "Te", "Te", "Te", "Zn", "Zn", "Zn", "Zn", "Te", "Te", "Te", "Te", "Zn", "Zn", "Zn", "Zn", "Te", "Te", "Te", "Te", "Zn", "Zn", "Zn", "Zn", "Zn", "Te", "Te", "Zn", "Te", "Te", "Zn", "Zn", "Zn", "Zn", "Te", "Zn", "Zn", "Te", "Te", "Te", "Te", "Te", "Te", "Zn", "Te", "Te", "Zn", "Zn", "Cr", "Cr", "Cr", "Cr", "Cr", "Cr", "Cr", "Cr", "Cr", "Cr", "Cr", "Cr", "Cr", "Cr", "Cr", "B", "B", "B", "B", "B", "B", "B", "B", "B", "B", "B", "B", "B", "B", "B", "B", "B", "B", "Cr", "Cr", "Cr", "Cr", "Cr", "Cr", "Cr", "Cr", "Cr", "Cr", "Cr", "Cr", "Cr", "Cr", "Cr", "Cr", "Cr", "Cr", "B", "B", "B", "B", "B", "B", "B", "B", "B", "B", "B", "B", "B", "B", "B", "B", "B", "B", "Cr", "Cr", "Cr", "Cr", "Cr", "Cr", "Cr", "Cr", "Cr", "Cr", "Cr", "Cr", "Cr", "Cr", "Cr", "Cr", "Cr", "Cr", "B", "B", "B", "B", "B", "B", "B", "B", "B", "B", "B", "B", "B", "B", "B", "B", "B", "B", "Cr", "Cr", "Cr", "Cr", "Cr", "Cr", "Cr", "Cr", "Cr"], "cartesian_positions_angstrom": [[6.507, 3.402, -16.543], [2.671, 2.036, -16.569], [3.64, 11.571, -16.567], [5.562, 6.13, -16.549], [8.44, 10.215, -16.547], [1.693, 4.755, -16.554], [4.602, 8.837, -16.564], [0.746, 7.474, -16.547], [7.465, 0.688, -16.532], [3.627, 5.446, -15.809], [4.559, 2.695, -15.766], [1.726, 10.892, -15.741], [2.686, 8.152, -15.775], [5.526, 12.225, -15.735], [6.521, 9.519, -15.742], [0.76, 1.37, -15.728], [7.484, 6.812, -15.684], [8.427, 4.076, -15.696], [3.203, 3.729, -15.458], [1.31, 9.2, -15.434], [7.066, 5.146, -15.362], [5.131, 10.561, -15.412], [2.258, 6.473, -15.412], [0.351, 11.926, -15.355], [6.104, 7.866, -15.394], [8.018, 2.396, -15.361], [4.147, 1.034, -15.348], [5.107, 4.428, -14.757], [3.203, 9.862, -14.679], [6.054, 1.717, -14.705], [7.053, 11.24, -14.682], [4.202, 7.143, -14.622], [1.274, 3.098, -14.621], [8.051, 8.562, -14.606], [2.206, 0.361, -14.632], [0.341, 5.761, -14.547], [2.7, 5.038, -13.982], [0.727, 10.469, -13.916], [1.689, 7.776, -13.954], [6.372, 6.49, -13.888], [7.321, 3.704, -13.894], [5.502, 9.202, -13.876], [8.376, 1.018, -13.842], [4.605, 11.81, -13.582], [3.812, 2.595, -13.524], [3.345, 8.846, -12.325], [4.83, 5.125, -12.36], [1.724, 1.642, -12.256], [7.566, 11.346, -12.217], [7.168, 8.25, -12.094], [6.574, 1.92, -12.086], [1.473, 6.071, -12.061], [7.496, 5.354, -11.928], [4.541, 11.067, -9.796], [0.105, 10.841, -9.796], [4.196, 4.505, -9.808], [1.967, 3.032, -9.809], [2.442, 9.543, -9.685], [8.362, 4.431, -9.55], [6.552, 9.42, -9.518], [6.237, 2.944, -9.457], [2.174, 7.715, -7.708], [6.457, 7.638, -7.599], [2.156, 1.557, -7.592], [4.276, 6.097, -7.611], [0.04, 12.24, -7.554], [4.279, 12.218, -7.514], [0.002, 6.159, -7.558], [6.468, 1.416, -7.42], [0.0, 10.701, -5.405], [0.0, 4.586, -5.405], [4.324, 10.701, -5.405], [4.324, 4.586, -5.405], [2.162, 3.057, -5.405], [2.162, 9.172, -5.405], [6.486, 3.057, -5.405], [6.486, 9.172, -5.405], [2.162, 1.529, -3.243], [2.162, 7.643, -3.243], [6.486, 1.529, -3.243], [6.486, 7.643, -3.243], [4.324, 6.115, -3.243], [4.324, 0.0, -3.243], [0.0, 6.115, -3.243], [0.0, 0.0, -3.243], [4.324, 4.586, -1.081], [4.324, 10.701, -1.081], [0.0, 4.586, -1.081], [0.0, 10.701, -1.081], [6.486, 9.172, -1.081], [6.486, 3.057, -1.081], [2.162, 9.172, -1.081], [2.162, 3.057, -1.081], [6.486, 7.643, 1.081], [6.486, 1.529, 1.081], [2.162, 7.643, 1.081], [2.162, 1.529, 1.081], [0.0, 0.0, 1.081], [0.0, 6.115, 1.081], [4.324, 0.0, 1.081], [4.324, 6.115, 1.081], [0.0, 10.701, 3.243], [0.0, 4.586, 3.243], [4.324, 10.701, 3.243], [4.324, 4.586, 3.243], [2.162, 3.057, 3.243], [2.162, 9.172, 3.243], [6.486, 3.057, 3.243], [6.486, 9.172, 3.243], [2.162, 1.529, 5.405], [2.162, 7.643, 5.405], [6.486, 1.529, 5.405], [6.486, 7.643, 5.405], [4.324, 6.115, 5.405], [4.324, 0.0, 5.405], [0.0, 6.115, 5.405], [0.0, 0.0, 5.405], [2.109, 9.278, 7.458], [4.355, 4.501, 7.511], [0.0, 4.505, 7.529], [6.512, 9.201, 7.599], [4.334, 10.718, 7.601], [8.623, 10.789, 7.636], [2.174, 2.976, 7.66], [6.528, 2.945, 7.657], [4.196, 6.388, 9.257], [4.416, 0.384, 9.422], [1.995, 7.681, 9.491], [8.544, 6.135, 9.552], [0.083, 0.278, 9.688], [6.414, 7.652, 9.84], [2.253, 1.694, 9.947], [6.558, 1.717, 9.961], [0.438, 11.234, 12.282], [8.544, 4.934, 12.246], [3.828, 4.481, 12.472], [6.933, 7.914, 12.476], [2.627, 7.82, 12.662], [5.244, 11.423, 12.675], [6.49, 2.592, 13.667], [2.672, 1.295, 13.718], [0.684, 6.726, 14.024], [1.671, 4.032, 14.028], [7.422, 12.217, 14.061], [8.437, 9.477, 14.092], [5.684, 5.397, 14.093], [4.726, 8.181, 14.117], [3.036, 6.035, 14.703], [7.809, 4.698, 14.782], [5.962, 10.038, 14.785], [3.998, 3.321, 14.802], [1.111, 11.472, 14.86], [4.996, 0.607, 14.84], [0.143, 1.921, 14.842], [6.867, 7.378, 14.852], [2.065, 8.753, 14.933], [3.046, 12.15, 15.484], [1.122, 5.349, 15.523], [3.99, 9.463, 15.542], [5.915, 3.953, 15.546], [2.072, 2.628, 15.514], [6.838, 1.292, 15.555], [7.829, 10.796, 15.558], [4.944, 6.694, 15.549], [0.142, 8.051, 15.57], [2.671, 10.512, 15.822], [0.682, 3.673, 15.876], [4.546, 5.026, 15.879], [3.605, 7.76, 15.903], [6.442, 11.824, 15.922], [1.671, 0.973, 15.869], [8.388, 6.373, 15.907], [5.478, 2.308, 15.897], [7.439, 9.108, 15.946], [2.614, 4.344, 16.71], [4.521, 11.148, 16.719], [1.654, 7.07, 16.71], [8.386, 0.287, 16.702], [7.408, 2.979, 16.706], [0.702, 9.809, 16.724], [3.564, 1.624, 16.716], [6.453, 5.71, 16.722], [5.501, 8.426, 16.733], [7.86, 7.722, 17.525], [4.01, 6.366, 17.49], [0.169, 5.011, 17.496], [6.901, 10.457, 17.509], [3.054, 9.086, 17.508], [5.934, 0.938, 17.521], [2.086, 11.815, 17.483], [4.961, 3.672, 17.499], [1.118, 2.306, 17.496], [5.904, 7.041, 18.313], [2.068, 5.679, 18.306], [6.865, 4.326, 18.312], [4.947, 9.764, 18.316], [1.103, 8.401, 18.311], [3.974, 0.246, 18.313], [0.14, 11.127, 18.314], [3.017, 2.965, 18.308], [7.821, 1.612, 18.318], [5.494, 5.369, 18.669], [1.649, 4.01, 18.663], [6.446, 2.654, 18.666], [4.534, 8.09, 18.67], [0.7, 6.726, 18.664], [3.566, 10.803, 18.663], [8.382, 9.448, 18.673], [2.603, 1.292, 18.664], [7.418, 12.168, 18.67], [3.55, 4.67, 19.46], [8.35, 3.319, 19.461], [4.501, 1.961, 19.468], [2.593, 7.398, 19.456], [7.392, 6.041, 19.465], [1.627, 10.124, 19.455], [6.433, 8.757, 19.469], [0.666, 0.608, 19.456], [5.464, 11.485, 19.461], [0.152, 8.064, 20.256], [4.953, 6.711, 20.256], [1.111, 5.353, 20.249], [7.832, 10.78, 20.256], [3.995, 9.43, 20.259], [6.866, 1.267, 20.261], [3.032, 12.138, 20.258], [5.912, 3.99, 20.256], [2.066, 2.631, 20.254], [6.847, 7.378, 21.052], [3.013, 6.017, 21.045], [7.803, 4.659, 21.052], [5.887, 10.099, 21.059], [2.051, 8.738, 21.044], [4.925, 0.586, 21.061], [1.084, 11.451, 21.045], [3.968, 3.301, 21.055], [0.112, 1.934, 21.047], [6.436, 5.703, 21.415], [2.599, 4.346, 21.404], [7.392, 2.985, 21.411], [5.478, 8.426, 21.411], [1.644, 7.063, 21.403], [4.516, 11.14, 21.414], [0.679, 9.78, 21.4], [3.557, 1.63, 21.413], [8.354, 0.264, 21.403], [4.498, 5.009, 22.222], [0.642, 3.656, 22.194], [5.446, 2.302, 22.233], [3.541, 7.724, 22.21], [8.335, 6.372, 22.196], [2.572, 10.444, 22.217], [7.367, 9.089, 22.222], [1.609, 0.937, 22.182], [6.404, 11.808, 22.237]]}}], "notes_on_the_results": {"notes": ["in cells 1 and 3 the two interfaces together are rich in the semiconductor's anions, as the search could choose among a face's endings and add atoms; a real contact with fewer to draw on could have another barrier", "the chemical potentials given are in the middle of the range that the two crystals allow; the search could add or remove atoms at those, as if from a reservoir, and the interface energy includes what that gained; had the two crystals been their only source, with pure elements left over, the same cells would give about 2.7 J/m², or less if those elements reacted in turn", "at electron barriers under 0.19 eV the Fermi level is inside r²SCAN's own conduction band, whose electrons may hold the barrier up", "the calculated gap is 0.2 to 0.4 eV narrower than the measured one"]}, "run_times": ["structure search with the learned potential PET-MAD, 7 runs (131 to 255 atoms): 607 to 1,388 s each on 16 vCPUs (AMD EPYC).", "r²SCAN relaxation in our DFT code, 3 runs (135 to 148 atoms): 113 to 236 s each on 16 vCPUs (AMD EPYC, Intel Xeon).", "r²SCAN single point in our DFT code (148 atoms): 857 s on 16 vCPUs (AMD EPYC).", "r²SCAN single point in our DFT code, 2 runs (135 to 145 atoms): 182 to 256 s each on 16 vCPUs (AMD EPYC).", "r²SCAN relaxation in our DFT code (255 atoms): 409 s on 60 vCPUs (AMD EPYC).", "r²SCAN single point in our DFT code (255 atoms): 367 s on 60 vCPUs (AMD EPYC)."]}